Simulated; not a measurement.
{"formula": "BaAsTeO6", "space_group": "P312", "property": "Bader charges", "method": {"name": "r²SCAN, with Bader's analysis of the density", "program": "our DFT code", "known_error": "In our tests on over 100 crystals, our DFT code's and VASP's mean charges of an element differed by 0.01 e in the median, and by about 0.3 e at most, in perchlorates, where our DFT code's match a calculation with all the electrons."}, "notes": ["A Bader charge is not an oxidation state: in a salt it's usually smaller, and in an alloy it also counts how the atoms share the space.", "Our own script averages the atoms' charges, and gives any maximum of the density on a bond between two like atoms of a non-metal or metalloid to those atoms.", "Electrons between the atoms, as in an electride, count as an atom's unless the density has a maximum there.", "The values leave out spin–orbit coupling.", "The remaining notes are on the crystal's structure and ground state.", "Without a U, r²SCAN can turn an insulating oxide or halide with moments into a metal.", "r²SCAN can give a metal moments that are too large, or that the real one lacks, and can choose the wrong order."], "caution": "The crystal's structure or ground state is in some doubt; see the notes after the results.", "values": {"mean_charges_e": {"Ba": 1.71, "As": 2.82, "Te": 2.77, "O": -1.22}, "mean_basin_volumes_Å3": {"Ba": 26.2, "As": 6.2, "Te": 12.0, "O": 15.5}}, "structure": {"cell": {"a": 5.251, "c": 5.765}, "sites": [["Ba", "1a", 0, 0, 0], ["As", "1d", "1/3", "2/3", 0.5], ["Te", "1f", "2/3", "1/3", 0.5], ["O", "6l", 0.0291, 0.4009, 0.6879]], "relaxed_in": "r²SCAN", "starting_structure": "a calculated one from the Alexandria database"}, "ground_state": {"method": "r²SCAN", "program": "our DFT code", "energy_above_hull_meV_per_atom": 154, "magnetic_order": "ferromagnetic", "kind_of_order_is_decided_in_this_method": false}, "notes_on_the_results": {"notes": ["The remaining notes are on the crystal's structure and ground state.", "The magnetic order is undecided, since no order with opposed spins was tried.", "By the formula's charges, its Te has a partly filled s shell, so in the real crystal those ions may split into two valences, and have no moments. In our tests the lowest forms of BaBiO₃, SrBiO₃ and BiO₂ had two Bi sites and no moments."]}, "run_times": {"this_property": ["Our DFT code, r²SCAN single point with Bader charges (9 atoms, 900 k-points, spin-polarised): 33 s on 16 vCPUs (AMD EPYC)."]}}